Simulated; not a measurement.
{"formula": "Fe3Ni6Zn", "space_group": "P2_1/m", "property": "plasma frequency and Fermi velocity", "method": {"name": "r²SCAN", "program": "The DFT code and BoltzTraP2 26.3.1", "known_error": "In our tests on 28 metals, its plasma frequencies missed the measured ones by 13% in the median and were mostly too high, most of all in the magnets Fe and FeSn, at 1.7 and 2.6 times the measured."}, "notes": ["BoltzTraP2 interpolated the bands from 14655 irreducible k-points. The sums over the Fermi surface are at 300 K, without spin–orbit coupling. The plasma frequency is Drude's, unscreened. All electrons are taken to have one mean free path λ, which isn't calculated. Correlations that make electrons heavier are left out.", "These are the figures of the magnetic order that is given, and can change much with that order.", "The remaining notes are on the crystal's structure and ground state.", "r²SCAN puts the magnetic metals Cr, Fe and Co too low in energy beside many of their compounds, so one that has been made can seem unstable, most of all where that element is among its competing phases.", "r²SCAN can give a metal moments that are too large, or that the real one lacks, and can choose the wrong order."], "structure": {"cell": {"a": 7.845, "b": 3.562, "c": 7.975, "beta": 91.14}, "sites": [["Fe", "2e", 0.0536, 0.25, 0.4018], ["Fe", "2e", 0.2499, 0.25, 0.9974], ["Fe", "2e", 0.8494, 0.25, 0.7944], ["Ni", "2e", 0.1474, 0.25, 0.7032], ["Ni", "2e", 0.3519, 0.25, 0.297], ["Ni", "2e", 0.5506, 0.25, 0.9033], ["Ni", "2e", 0.6545, 0.25, 0.191], ["Ni", "2e", 0.7512, 0.25, 0.4941], ["Ni", "2e", 0.9503, 0.25, 0.0997], ["Zn", "2e", 0.4471, 0.25, 0.6069]], "relaxed_in": "r²SCAN", "starting_structure": "a calculated one from the Alexandria database"}, "values": {"plasma_frequency_eV": 5.27, "rms_fermi_velocity_1e5_m_per_s": 4.43, "resistivity_times_mean_free_path_1e-16_ohm_m2": 11.5, "lowest_plasma_frequency_eV": 5.06, "highest_plasma_frequency_eV": 5.41, "resistivity_times_mean_free_path_along_best_axis_1e-16_ohm_m2": 9.05, "resistivity_times_mean_free_path_along_worst_axis_1e-16_ohm_m2": 14.1, "spin_polarisation_of_current_percent": 80}, "ground_state": {"method": "r²SCAN", "program": "dft", "energy_above_hull_meV_per_atom": 34, "magnetic_order": "ferromagnetic"}, "notes_on_the_results": {"notes": ["The plasma frequency is 5.41 eV along b, 5.34 at 16° from the normal to the bc plane and 5.06 at 16° from c, with a root mean square of 5.27.", "The resistivity times λ is 9.05 × 10⁻¹⁶ Ω m² along b, 12.5 at 3° from a and 14.1 at 3° from the normal to the ab plane, with a harmonic mean of 11.5.", "The mean plasma frequency is 5.01 eV for the majority spin and 1.65 eV for the minority spin, which add in squares. In these sums the two spins have 0.15 and 0.46 states per eV and atom, with root-mean-square velocities of 8.48 and 1.59 × 10⁵ m/s. With one relaxation time, the current's spin polarisation is 80%, in favour of the majority spin."]}, "run_times": {"this_property": ["r²SCAN single point with band energies, 120 runs (20 atoms, 400 k-points, spin-polarised): from 54 s (bands at 125 k-points) to 6.8 min (bands at 210 k-points) on 16 vCPUs, summing to 3.7 h.", "BoltzTraP2, band interpolation and Boltzmann transport, 4 runs (20 atoms): from 32 s (23 bands, 96 irreducible k-points) to 1.8 min (25 bands, 1,898 irreducible k-points) on 4 vCPUs (AMD EPYC), summing to 4.1 min.", "BoltzTraP2, band interpolation and Boltzmann transport, 2 runs (20 atoms, 25 bands): 1.9 min (5,263 irreducible k-points) and 12 min (14,655 irreducible k-points) on 32 vCPUs (AMD EPYC).", "Together these used 67 vCPU-hours."]}}